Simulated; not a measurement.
{"formula": "MoRh5Zn4", "space_group": "P4/mmm", "property": "plasma frequency and Fermi velocity", "method": {"name": "r²SCAN", "program": "The DFT code and BoltzTraP2 26.3.1", "known_error": "In our tests on 28 metals, its plasma frequencies missed the measured ones by 13% in the median and were mostly too high, most of all in the magnets Fe and FeSn, at 1.7 and 2.6 times the measured."}, "notes": ["BoltzTraP2 interpolated the bands from 366 irreducible k-points. The sums over the Fermi surface are at 300 K, without spin–orbit coupling. The plasma frequency is Drude's, unscreened. All electrons are taken to have one mean free path λ, which isn't calculated. Correlations that make electrons heavier are left out."], "values": {"plasma_frequency_eV": 5.9, "rms_fermi_velocity_1e5_m_per_s": 5.79, "resistivity_times_mean_free_path_1e-16_ohm_m2": 8.52, "lowest_plasma_frequency_eV": 4.48, "highest_plasma_frequency_eV": 6.49, "resistivity_times_mean_free_path_along_best_axis_1e-16_ohm_m2": 7.01, "resistivity_times_mean_free_path_along_worst_axis_1e-16_ohm_m2": 14.9}, "structure": {"cell": {"a": 2.918, "c": 15.893}, "sites": [["Mo", "1a", 0, 0, 0], ["Rh", "1d", 0.5, 0.5, 0.5], ["Rh", "2h", 0.5, 0.5, 0.1093], ["Rh", "2h", 0.5, 0.5, 0.306], ["Zn", "2g", 0, 0, 0.2105], ["Zn", "2g", 0, 0, 0.4031]], "relaxed_in": "r²SCAN", "starting_structure": "a calculated one from the Alexandria database"}, "ground_state": {"method": "r²SCAN", "program": "dft", "energy_above_hull_meV_per_atom": 37, "magnetic_order": "none"}, "notes_on_the_results": {"notes": ["The plasma frequency is 6.49 eV in the ab plane and 4.48 along c, with a root mean square of 5.90. On their own k-mesh, these sums have 0.54 states per eV and atom at the Fermi level.", "The resistivity times λ is 7.01 × 10⁻¹⁶ Ω m² in the ab plane and 14.9 along c, with a harmonic mean of 8.52."]}, "run_times": {"this_property": ["r²SCAN single point with band energies (10 atoms, 392 k-points, bands at 63 k-points): 18 s on 4 vCPUs (AMD EPYC).", "r²SCAN single point with band energies, 4 runs (10 atoms, 392 k-points): from 8 s (bands at 156 k-points) to 19 s (bands at 320 k-points) on 16 vCPUs (AMD EPYC), summing to 59 s.", "BoltzTraP2, band interpolation and Boltzmann transport, 3 runs (10 atoms): from 7 s (14 bands, 63 irreducible k-points) to 9 s (15 bands, 366 irreducible k-points) on 4 vCPUs (AMD EPYC), summing to 25 s.", "Together these used 19 vCPU-minutes."]}}